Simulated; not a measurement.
{"formula": "LiAgFeBr5", "space_group": "C2/c", "property": "refractive index and optical absorption", "method": {"name": "r²SCAN+U+rVV10 by independent particles, moved to HSE06's gap, without excitons, local fields, phonons or spin–orbit coupling", "program": "dft", "known_error": "We have no test on magnets, and in our tests on 54 other crystals with direct gaps over 1.2 eV, it missed the refractive index measured below the gap by 3% on average."}, "notes": ["In a magnet one shift for all transitions is crude, and those within an ion's own shell, which colour many such crystals, are missing. Local fields would lower the index and the absorption most for light polarised perpendicular to its layers. In our tests on four layered semiconductors, that index less the one within the layers was 0.2 to 0.6 too high, so a large birefringence may be half the real one, and a small one many times too small or of the wrong sign.", "The onsets share the error of HSE06's gap. In our tests on 44 magnetic insulators of 3d metals, HSE06 missed the measured gap, mostly an edge of absorption, by 0.7 eV on average, and was usually too wide.", "The remaining notes are on the crystal's structure and ground state.", "In our tests on five chlorides and bromides, the gap in r²SCAN with a U was up to 1.5 eV too narrow.", "r²SCAN+U+rVV10 can choose the wrong magnetic order, or give one to a crystal that really has none."], "structure": {"cell": {"a": 9.827, "b": 10.573, "c": 9.385, "beta": 113.32}, "sites": [["Li", "4a", 0, 0, 0], ["Ag", "4e", 0, 0.3467, 0.25], ["Fe", "4e", 0, 0.6624, 0.25], ["Br", "4e", 0, 0.1027, 0.25], ["Br", "8f", 0.138, 0.2126, 0.6508], ["Br", "8f", 0.1665, 0.4663, 0.9506]], "relaxed_in": "r²SCAN+U+rVV10 (U = 2.5 eV on Fe)", "starting_structure": "a calculated one from the Alexandria database"}, "values": {"refractive_index_at_long_wavelengths": 2.02, "electronic_permittivity": 4.06, "refractive_index_at_589_nm": 2.19, "refractive_index_at_589_nm_by_polarisation": {"at 3° from c": 2.12, "nearly perpendicular to the bc plane": 2.18, "along b": 2.27}, "birefringence_at_long_wavelengths": 0.093, "birefringence_at_589_nm": 0.142, "abbe_number": null, "onset_of_direct_absorption_at_1_per_μm_eV": 2.55, "onset_above_band_gap_eV": 0.04, "onset_of_direct_absorption_at_10_per_μm_eV": 2.65, "direct_absorption_at_589_nm_per_μm": 0, "efficiency_of_an_ideal_solar_cell_0.5_μm_thick_by_direct_absorption_percent": 11.3}, "ground_state": {"method": "r²SCAN+U+rVV10", "program": "dft", "energy_above_hull_meV_per_atom": 76, "magnetic_order": "antiferromagnetic"}, "notes_on_the_results": {"notes": ["Every transition is moved up by 0.85 eV, which makes the least direct gap 2.55 eV, as in HSE06. The band gap in HSE06 is 2.51 eV, and without phonons nothing is absorbed between the two.", "The transition across r²SCAN+U+rVV10's least direct gap is weak: its Kane energy 2|p|²/m is 0.01 eV, as a mean over polarisations. No transition at that point up to 3.0 eV higher has a mean Kane energy of 1 eV. But absorption is strong just above that gap, so the transition across the least direct gap doesn't describe the edge.", "The polarisations' onsets lie close together: their spread, from where one reaches 1 per μm to where all do, is 0.05 eV.", "Up to 10 eV, the mean ε₂, smoothed by 0.1 eV, has peaks of 2.5 at 3.7 eV, 1.8 at 5.7 eV and 2.5 at 6.8 eV.", "The mean index rises by 0.4137 from 656 to 486 nm, for an Abbe number of 2.9, which doesn't count, since the crystal absorbs at or near those wavelengths.", "Sunlight (AM1.5G) offers 6.0 mA/cm² above the band gap of 2.51 eV, of which a film 500 nm thick on a mirror, with no reflection at its front, absorbs 5.5. With only the radiative loss of a perfect absorber with that gap, a film's efficiency would be 11.3%."]}, "run_times": {"this_property": ["HSE06 single point with band energies (32 atoms, 8 k-points, bands at 7 k-points, spin-polarised): 79 s on 32 vCPUs (Intel Xeon).", "r²SCAN+U+rVV10 single point with independent-particle optics (32 atoms, 48 k-points, 325 bands, k·p interpolation between the k-points, spin-polarised): 7.5 min on 16 vCPUs (Intel Xeon).", "r²SCAN+U+rVV10 single point with independent-particle optics (32 atoms, 48 k-points, 1 k-point for the optics, 78 empty bands, spin-polarised): 3.6 min on 16 vCPUs (Intel Xeon).", "Together these used 3.7 vCPU-hours."]}}